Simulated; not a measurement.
{"formula": "Ge4SeS3", "space_group": "P-1", "property": "point defect", "of": {"defect": "S on Se's site"}, "method": {"name": "HSE06 supercell at one k-point, with the atoms relaxed from where r²SCAN+rVV10 left them after a search in PBEsol, and corrected for its size, with r²SCAN+rVV10's changes of energy in a larger supercell of 144 atoms", "program": "VASP 6.6.1, with our DFT code for the band gap and the permittivities, and pydefect 0.10.1 for the correction", "known_error": "This sort of defect wasn't checked systematically, but donors' levels deeper than 0.1 eV were 0.3 eV from measured ones on average, and anion vacancies' 0.5 eV; those tests had no larger supercell and no relaxation in the hybrid."}, "notes": ["Charges from +2 to −2 were calculated, in a supercell of 64 atoms whose images lie 11.5 Å apart. There, at one mean-value k-point, away from Γ, VASP relaxed 28 defect structures with PBEsol, and then, with r²SCAN+rVV10, the best at each charge that the defect held. A relaxation stops, often at its first step in the second functional, once it is predicted to gain under 4 meV more in the first or 8 meV in the second, and that gain is counted. One that runs out of steps may have up to 50 meV left. The size correction (after Kumagai and Oba) uses a static permittivity of 17 to 21 by axis.", "An electron that might trap itself beside it wasn't sought. Only the nearest neighbours are listed, so longer bonds may be left out.", "The remaining notes are on the crystal's structure and ground state.", "The gap in r²SCAN+rVV10 is typically 20 to 30% too narrow, by our tests."], "values": {"host_band_gap_eV": 1.64, "stable_charges": [0], "transition_levels": []}, "structure": {"cell": {"a": 5.772, "b": 5.772, "c": 11.264, "alpha": 101.97, "beta": 101.65, "gamma": 101.43}, "sites": [["Ge", "2i", 0.114, 0.2517, 0.117], ["Ge", "2i", 0.2436, 0.624, 0.6295], ["Ge", "2i", 0.2426, 0.8628, 0.3712], ["Ge", "2i", 0.3783, 0.2492, 0.8776], ["Se", "2i", 0.2989, 0.2984, 0.3498], ["S", "2i", 0.194, 0.2135, 0.6569], ["S", "2i", 0.2077, 0.6945, 0.1495], ["S", "2i", 0.2967, 0.8087, 0.8512]], "relaxed_in": "r²SCAN+rVV10", "starting_structure": "an ordered model of a disordered alloy, made by putting other elements into a structure from the Materials Project or the Crystallography Open Database and relaxing it with the learned potential PET-OMat"}, "ground_state": {"method": "r²SCAN+rVV10", "program": "our DFT code", "energy_above_hull_meV_per_atom": 27, "magnetic_order": "none"}, "notes_on_the_results": {"notes": ["VASP then relaxed the perfect cell and two of the defect's structures in HSE06, on the same lattice but without dispersion forces. The perfect cell's atoms moved by up to 0.02 Å, which gained 0.02 eV, and the defect's structures were given the same moves beforehand. The valence-band top is the perfect cell's highest level, moved by r²SCAN's step from its k-point to the true top. The gap of 1.64 eV is HSE06's by our DFT code on r²SCAN's structure, plus the 0.01 eV by which relaxing widened it at the cell's k-point.", "With r²SCAN+rVV10, VASP also relaxed the states that are stable or nearly so in a larger supercell, of 144 atoms whose images lie 15.3 Å apart, and corrected them likewise. That changed their energies by −0.01 eV at 0. HSE06 wasn't run in that cell, and its energies at those charges are given the same changes.", "The defect is neutral at every Fermi level, with no level found in the gap. No positive state was found to be stable in the gap. No negative state was found to be stable in the gap.", "Counting from the valence-band top, the study from r²SCAN+rVV10's energies, in HSE06's gap of 1.63 eV on r²SCAN's structure, has no level in the gap.", "At a charge of 0, it has 3 Ge at 2.42 Å, where Se had 3 Ge at 2.54 Å.", "The defect's own relaxation in HSE06 gained 0.03 eV at +2 and 0.00 eV at 0."]}, "run_times": {"this_property": ["Our DFT code, r²SCAN single point, 2 runs (16 atoms): 17 s (32 k-points) and 72 s (120 k-points) on 4 vCPUs (Intel Xeon).", "Our DFT code, r²SCAN single point with band energies (16 atoms, 32 k-points, bands at 139 k-points): 3 s on one H100 GPU.", "Our DFT code, r²SCAN single point with band energies, 3 runs (16 atoms): from 23 s (32 k-points, bands at 15 k-points) to 30 s (64 k-points, bands at 4 k-points) on 4 vCPUs (Intel Xeon), summing to 81 s.", "Our DFT code, HSE06 single point with band energies (16 atoms, 60 k-points, bands at 6 k-points): 4.5 min on 32 vCPUs (AMD EPYC).", "Our DFT code, r²SCAN DFPT Γ-point phonons, permittivity and Born charges with their ground state (16 atoms, 84 k-points, further k-points of its own for the field's response): 2.9 min on 16 vCPUs (AMD EPYC).", "pydefect, finite-size charge corrections, 29 runs: 2 to 3 s each on 4 vCPUs, summing to 59 s.", "Its runs, timed or not, include those on the perfect crystal, and the semilocal search for the defect's structures."]}}